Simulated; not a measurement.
{"formula": "GaPaV2O8", "space_group": "Cmmm", "property": "Bader charges", "method": {"name": "r²SCAN, with Bader's analysis of the density", "program": "our DFT code", "known_error": "In our tests on over 100 crystals, our DFT code's and VASP's mean charges of an element differed by 0.01 e in the median, and by about 0.3 e at most, in perchlorates, where our DFT code's match a calculation with all the electrons."}, "notes": ["Sites are numbered by element in the order of the structure's list, and are given only where an element's atoms differ by 0.05 e or more.", "A Bader charge is not an oxidation state: in a salt it's usually smaller, and in an alloy it also counts how the atoms share the space.", "Our own script averages the atoms' charges, and gives any maximum of the density on a bond between two like atoms of a non-metal or metalloid to those atoms.", "The values leave out spin–orbit coupling.", "The remaining notes are on the crystal's structure and ground state.", "Few compounds of Pa have been made, so a missing competing phase is likelier than usual.", "r²SCAN can choose the wrong magnetic order, or give one to a crystal that really has none."], "caution": "The crystal's structure or ground state is in some doubt; see the notes after the results.", "structure": {"cell": {"a": 6.424, "b": 6.58, "c": 6.342}, "sites": [["Ga", "2a", 0, 0, 0], ["Pa", "2d", 0, 0, 0.5], ["V", "4l", 0, 0.5, 0.2233], ["O", "4i", 0, 0.3054, 0], ["O", "4j", 0, 0.3168, 0.5], ["O", "8o", 0.2113, 0, 0.2262]], "relaxed_in": "r²SCAN", "starting_structure": "a calculated one from the Alexandria database"}, "values": {"mean_charges_e": {"Ga": 2.04, "Pa": 3.02, "V": 2.2, "O": -1.18}, "charges_of_unlike_sites_e": {"O1": -1.12, "O2": -1.22, "O3": -1.2}, "mean_basin_volumes_Å3": {"Ga": 7.0, "Pa": 15.1, "V": 7.2, "O": 12.2}}, "ground_state": {"method": "r²SCAN", "program": "our DFT code", "energy_above_hull_meV_per_atom": 105, "magnetic_order": "antiferromagnetic"}, "notes_on_the_results": {"notes": ["The remaining notes are on the crystal's structure and ground state.", "Without a U, the gap in r²SCAN of a compound with moments on an open d shell can be several times too narrow."]}, "run_times": {"this_property": ["Our DFT code, r²SCAN single point with Bader charges (24 atoms, 128 k-points, spin-polarised): 26 s on 16 vCPUs (Intel Xeon)."]}}